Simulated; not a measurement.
{"formula": "Fe6Ga5", "space_group": "C2/m", "property": "surface energy and work function", "of": {"face": "(1 1 -1)", "termination": "half a plane of Fe, with Ga at 0.16 Å beneath it as cut"}, "method": {"name": "r²SCAN on a slab", "program": "dft", "known_error": "In our r²SCAN tests on four faces of Fe and Ni, work functions were 0.25 to 1.0 eV too low, and Fe's mean surface energy matched measurement; other magnets' are untested."}, "notes": ["Those differ slightly, which adds to the error of any difference between the runs, and can by itself fail a check.", "The slab was started in the crystal's magnetic order, and no other was tried at the face.", "The surface stress is rough: in our test on one face of a metal, it went from 0.8 to 1.9 N/m with the mesh and the thickness.", "The moments are sizes, for each element's outermost atoms, however deep those lie. Each is within a sphere whose radius is about 0.4 of its atom's shortest bond, so a change in that bond at the face changes the value by that alone.", "The cut leaves half of one plane on each side, and a face that ends in a whole plane can have very different values.", "The slab is bare and stoichiometric. A learned potential (PET-OMat) chose its cut and starting positions, from which r²SCAN relaxed it. A reconstruction may have been missed, and no other thickness was tried.", "The remaining notes are on the crystal's structure and ground state.", "r²SCAN puts the magnetic metals Cr, Fe and Co too low in energy beside many of their compounds, so one that has been made can seem unstable, most of all where that element is among its competing phases.", "r²SCAN can give a metal moments that are too large, or that the real one lacks, and can choose the wrong order."], "structure": {"cell": {"a": 10.052, "b": 7.88, "c": 7.648, "beta": 107.08}, "sites": [["Fe", "4e", 0.25, 0.25, 0], ["Fe", "4g", 0, 0.207, 0], ["Fe", "4i", 0.1082, 0, 0.8112], ["Fe", "4i", 0.3678, 0, 0.4944], ["Fe", "8j", 0.2236, 0.2753, 0.3298], ["Ga", "4i", 0.1183, 0, 0.4726], ["Ga", "4i", 0.1878, 0, 0.1613], ["Ga", "4i", 0.3745, 0, 0.9055], ["Ga", "8j", 0.0387, 0.3026, 0.7049]], "relaxed_in": "r²SCAN", "starting_structure": "a calculated one from the Materials Project", "slab": {"atoms": 88, "thickness_A": 10.4, "surface_cell": {"a": 6.39, "b": 17.52, "gamma": 91.6}}}, "values": {"surface_energy_J_per_m2": 1.83, "work_function_eV": 4.4, "tensile_surface_stress_averaged_over_directions_N_per_m": 2.1, "outer_atoms_move_out_from_slab_middle_A": {"Fe": -0.06}, "moment_within_spheres_of_topmost_atoms_μB": {"Fe": 3.03}, "their_moment_within_spheres_in_the_crystal_μB": {"Fe": 2.59}}, "ground_state": {"method": "r²SCAN", "program": "dft", "energy_above_hull_meV_per_atom": 11, "magnetic_order": "ferromagnetic"}, "notes_on_the_results": {"notes": ["The cut breaks 30.4 Fe–Ga (2.50 to 2.64 Å), 14.3 Fe–Fe (2.53 to 2.87 Å) and 14.3 Ga–Ga (2.51 to 3.00 Å) bonds per nm², for the two new faces together.", "Another cut of this face gives 1.74 J/m², as the mean of its two sides.", "Another cut of this face gives 1.71 J/m², as the mean of its two sides."]}, "run_times": {"this_property": ["The learned potential PET-OMat, first guess at the structure, which DFT may not use (22 atoms): 8 s on 4 vCPUs (AMD EPYC).", "The learned potential PET-OMat, screening and relaxations of candidate slabs, 4 runs (at most 96 atoms): from 1.9 min (1 face) to 5.4 min (12 faces) on 16 vCPUs, summing to 12 min.", "r²SCAN relaxation in a fixed cell, 6 runs (spin-polarised, cell with vacuum): from 3.1 min (44 atoms, 36 k-points, 6 steps) to 10 min (88 atoms, 18 k-points, 8 steps) on 16 vCPUs (AMD EPYC), summing to 36 min.", "r²SCAN single point, 9 runs (spin-polarised): from 1.8 min (22 atoms, 9×9×9 k-mesh) to 8.8 min (88 atoms, 40 k-points, cell with vacuum) on 16 vCPUs (AMD EPYC), summing to 46 min.", "r²SCAN single point, 3 runs (spin-polarised): from 7.0 min (44 atoms, 440 k-points) to 14 min (88 atoms, 40 k-points, cell with vacuum) on 32 vCPUs, summing to 29 min.", "r²SCAN relaxation in a fixed cell, unfinished (88 atoms, 20 k-points, spin-polarised, cell with vacuum): 5.1 h on 16 vCPUs (AMD EPYC).", "r²SCAN relaxation in a fixed cell (88 atoms, 15 k-points, spin-polarised, cell with vacuum, 5 steps): 4.8 h on 16 vCPUs (AMD EPYC).", "Together these used 199 vCPU-hours.", "These runs were for 8 cuts of its faces together."]}}